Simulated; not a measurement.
{"formula": "ZrPdSn", "space_group": "F-43m", "property": "relaxed structure and formation energy", "method": {"name": "r²SCAN", "program": "dft", "known_error": "On alloys and other crystals with few anions or none in our tests, it missed measured formation enthalpies by 0.05 eV per atom and volumes by 1.5% on average. Its competing phases and elements may have used one too. Put on one zero, their energies agreed within 0.13 meV per atom in nine of ten, but about one magnetic run in fifty ended in another state."}, "notes": ["A learned potential took the relaxation's first steps, and DFT finished it. No distortion of lower symmetry was looked for, except any that an order of spins or orbitals brings, so the crystal may be unstable against one.", "The values with spin–orbit coupling rest on a further run, with no atom moved. All the others leave it out.", "The hull is built from a list of measured and predicted phases of these elements, in the same method. Most of those were relaxed by a learned potential and then loosely by DFT, which in a few left the potential's cell as it was.", "In our tests the cohesive energies of 22 transition metals missed by 0.4 eV per atom on average, and a compound carries its elements' errors in proportion.", "The relaxed crystal is itself among the listed phases, one from the Materials Project.", "In an intermetallic compound, boride, carbide or silicide of a transition metal, the gap in r²SCAN can be too wide as well as too narrow."], "caution": "Some of these results are doubtful; see the notes after them.", "values": {"formation_energy_eV_per_atom": -0.863, "energy_above_hull_meV_per_atom": 0, "cohesive_energy_eV_per_atom": 5.21, "band_gap_eV": 0.56, "gap_is_direct": false, "least_direct_gap_eV": 1.27, "density_g_per_cm3": 8.18, "volume_Å3_per_atom": 21.41, "magnetic_order": "none", "formation_energy_with_spin_orbit_eV_per_atom": -0.863, "band_gap_with_spin_orbit_eV": 0.53, "least_direct_gap_with_spin_orbit_eV": 1.18, "dimensions_of_bonding": 3, "is_polar": false, "nearest_neighbours_Å": {"Pd–Sn": 2.75, "Zr–Pd": 2.75}, "neighbours": {"Zr": "4 Pd at 2.75 Å and 6 Sn at 3.18 Å", "Pd": "4 Sn at 2.75 Å and 4 Zr at 2.75 Å", "Sn": "4 Pd at 2.75 Å and 6 Zr at 3.18 Å"}, "lowest_mixture_of_other_formulas": [{"formula": "Pd2ZrSn", "space_group": "Fm-3m", "share_of_atoms": 0.667, "formation_energy_eV_per_atom": -0.75, "structure_is_from": "the Materials Project"}, {"formula": "Zr5Sn4", "space_group": "P6_3/mcm", "share_of_atoms": 0.25, "formation_energy_eV_per_atom": -0.65, "structure_is_from": "the Materials Project"}, {"formula": "ZrSn2", "space_group": "Fddd", "share_of_atoms": 0.083, "formation_energy_eV_per_atom": -0.434, "structure_is_from": "the Materials Project"}], "energy_above_that_mixture_meV_per_atom": -164}, "measured": ["Measured: density 8.32 g/cm³ (AgAsMg type, powder, X-ray density).", "Measured: volume 21.05 Å³/atom (diffraction)."], "structure": {"cell": {"a": 6.357}, "sites": [["Zr", "4a", 0, 0, 0], ["Pd", "4c", 0.25, 0.25, 0.25], ["Sn", "4b", 0.5, 0.5, 0.5]], "relaxed_in": "r²SCAN", "before_relaxation": {"source": "a calculated one from the Materials Project", "space_group": "F-43m", "cell": {"a": 6.363}, "sites": [["Zr", "4a", 0, 0, 0], ["Pd", "4c", 0.25, 0.25, 0.25], ["Sn", "4b", 0.5, 0.5, 0.5]]}}, "notes_on_the_results": {"notes": ["With a gap as narrow as this crystal's, r²SCAN can put the wrong valley lowest, as it does in Ge.", "The formation energy is relative to ω-Zr (lower in r²SCAN than its usual form), fcc Pd (ferromagnetic in r²SCAN, unlike the real metal; the moments lower it by about 10 meV per atom) and grey Sn.", "Learned potentials relaxed some other structures of this formula and put them higher, and DFT didn't calculate them, so one may still be lower. Of those with another symmetry than this one, the nearest is in space group Pnma, and is estimated to lie about 130 meV per atom higher.", "No moments survive from a start with parallel spins.", "The band gap is indirect, from Γ to X. The least direct gap lies at X."]}, "run_times": {"relaxation_and_ground_state": ["The learned potential PET-MAD, first guess at the structure, which DFT may not use (3 atoms): 10 s on 4 vCPUs (Intel Xeon).", "r²SCAN single point, 4 runs (3 atoms): from 5 s (864 k-points) to 6 s (5×5×5 k-mesh, spin-polarised) on 4 vCPUs (AMD EPYC), summing to 21 s.", "r²SCAN relaxation (3 atoms, 7×7×7 k-mesh, 4 steps): 6 s on 4 vCPUs (AMD EPYC).", "r²SCAN single point with band energies, 2 runs (3 atoms, 7×7×7 k-mesh): 5 s (bands at 5 k-points) and 7 s (bands at 73 k-points) on 4 vCPUs (AMD EPYC).", "r²SCAN+SOC single point with band energies (3 atoms, 6×6×6 k-mesh, bands at 9 k-points): 7 s on 4 vCPUs (AMD EPYC).", "Together these used 3.7 vCPU-minutes."]}}